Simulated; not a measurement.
{"formula": "Tl2Ra3O5Cl2", "space_group": "I4/mmm", "property": "Bader charges", "method": {"name": "r²SCAN, with Bader's analysis of the density", "program": "our DFT code", "known_error": "In our tests on over 100 crystals, our DFT code's and VASP's mean charges of an element differed by 0.01 e in the median, and by about 0.3 e at most, in perchlorates, where our DFT code's match a calculation with all the electrons."}, "notes": ["A Bader charge is not an oxidation state: in a salt it's usually smaller, and in an alloy it also counts how the atoms share the space.", "Our own script averages the atoms' charges, and gives any maximum of the density on a bond between two like atoms of a non-metal or metalloid to those atoms.", "Electrons between the atoms, as in an electride, count as an atom's unless the density has a maximum there.", "The values leave out spin–orbit coupling.", "The remaining notes are on the crystal's structure and ground state.", "Nearly all the compounds of Ra from which the hull is built are copies of like elements' compounds, so a missing competing phase is likelier than usual."], "values": {"mean_charges_e": {"Tl": 1.5, "Ra": 1.63, "O": -1.25, "Cl": -0.81}, "mean_basin_volumes_Å3": {"Tl": 16.0, "Ra": 28.1, "O": 14.9, "Cl": 31.2}}, "structure": {"cell": {"a": 4.416, "c": 25.982}, "sites": [["Tl", "4e", 0, 0, 0.4166], ["Ra", "2a", 0, 0, 0], ["Ra", "4e", 0, 0, 0.1619], ["O", "2b", 0, 0, 0.5], ["O", "8g", 0, 0.5, 0.0942], ["Cl", "4e", 0, 0, 0.2938]], "relaxed_in": "r²SCAN", "starting_structure": "a calculated one, made by putting other elements into a structure from the Materials Project or the Crystallography Open Database, with its cell estimated from like compounds, by learned potentials and a fit to DFT's volumes"}, "ground_state": {"method": "r²SCAN", "program": "our DFT code", "energy_above_hull_meV_per_atom": 0, "magnetic_order": "none"}, "run_times": {"this_property": ["Our DFT code, r²SCAN single point with Bader charges (12 atoms, 400 k-points): 23 s on 4 vCPUs (AMD EPYC)."]}}